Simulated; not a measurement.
{"formula": "MgTiSiO5", "space_group": "Cc", "property": "Bader charges", "method": {"name": "r²SCAN, with Bader's analysis of the density", "program": "our DFT code", "known_error": "In our tests on over 100 crystals, our DFT code's and VASP's mean charges of an element differed by 0.01 e in the median, and by about 0.3 e at most, in perchlorates, where our DFT code's match a calculation with all the electrons."}, "notes": ["Sites are numbered by element in the order of the structure's list, and are given only where an element's atoms differ by 0.05 e or more.", "A Bader charge is not an oxidation state: in a salt it's usually smaller, and in an alloy it also counts how the atoms share the space.", "Our own script averages the atoms' charges, and gives any maximum of the density on a bond between two like atoms of a non-metal or metalloid to those atoms.", "The remaining notes are on the crystal's structure and ground state.", "In a wide-gap oxide of Ti, V, Nb, Ta, Mo or W, the gap in r²SCAN is typically 0 to 15% below the measured edge of absorption, by our tests."], "caution": "The crystal's structure or ground state is in some doubt; see the notes after the results.", "values": {"mean_charges_e": {"Mg": 1.78, "Ti": 2.41, "Si": 3.32, "O": -1.5}, "charges_of_unlike_sites_e": {"O1": -1.55, "O2": -1.26, "O3": -1.59, "O4": -1.55, "O5": -1.56}, "mean_basin_volumes_Å3": {"Mg": 5.3, "Ti": 6.8, "Si": 2.8, "O": 14.8}}, "structure": {"cell": {"a": 6.817, "b": 8.139, "c": 7.076, "beta": 115.12}, "sites": [["Mg", "4a", 0, 0.1771, 0], ["Ti", "4a", 0.0668, 0.5108, 0.3018], ["Si", "4a", 0.0835, 0.1583, 0.5641], ["O", "4a", 0.0221, 0.2549, 0.7336], ["O", "4a", 0.0647, 0.4149, 0.0656], ["O", "4a", 0.1728, 0.2883, 0.4447], ["O", "4a", 0.2486, 0.0078, 0.681], ["O", "4a", 0.3795, 0.447, 0.901]], "relaxed_in": "r²SCAN", "starting_structure": "a calculated one from the Alexandria database"}, "ground_state": {"method": "r²SCAN", "program": "our DFT code", "energy_above_hull_meV_per_atom": 62, "magnetic_order": "none"}, "notes_on_the_results": {"notes": ["The remaining notes are on the crystal's structure and ground state.", "The crystal's relaxation moved far from the starting structure."]}, "run_times": {"this_property": ["Our DFT code, r²SCAN single point with Bader charges (16 atoms, 245 k-points): 13 s on 16 vCPUs (AMD EPYC)."]}}